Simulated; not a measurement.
{"formula": "SmPdGa", "space_group": "Pnma", "property": "electric field gradients and quadrupole couplings", "method": {"name": "r²SCAN", "program": "our DFT code", "known_error": "In our tests on 74 crystals, 83 quadrupole couplings of various elements lay typically 10% from the measured ones, and within 25% four times in five, though small ones can be far off."}, "notes": ["The gradients are for atoms at rest. Vzz is the tensor's principal value of largest size. A coupling is the size of eQVzz/h, for the isotope's tabulated quadrupole moment Q (Stone, IAEA, INDC(NDS)-0833, 2021).", "The gradient at Pd is what is left of large parts that cancel. In our repeats of gradients over 0.3 × 10²¹ V/m² that passed our other checks, our DFT code's and VASP's sizes differed by over a quarter at 3 of 36 sites of Pd and 12 of 55 of Pt.", "In our tests on five metals of lanthanides with 4f in the core, each relaxed in both codes, our DFT code's and VASP's gradients at atoms other than the lanthanide and Pt differed by up to a quarter, and small ones and their asymmetries by more.", "Any hyperfine field from the 4f moments of Sm is left out.", "The remaining notes are on the crystal's structure and ground state.", "Sm is calculated as trivalent, with its 4f electrons held in the core, so their moment and levels are left out. Its PAW file is pslibrary's, regenerated with an added f projector that was set by agreement with VASP."], "caution": "Some of these results are doubtful; see the notes after them.", "structure": {"cell": {"a": 7.096, "b": 4.502, "c": 7.617}, "sites": [["Sm", "4c", 0.0198, 0.25, 0.1981], ["Pd", "4c", 0.2889, 0.25, 0.9059], ["Ga", "4c", 0.1754, 0.25, 0.5779]], "relaxed_in": "r²SCAN", "starting_structure": "a calculated one from the Materials Project"}, "values": {"sites": {"Sm": {"Vzz_1e21_V_per_m2": null}, "Pd": {"Vzz_1e21_V_per_m2": 11.8, "asymmetry": 0.18, "isotope": "105Pd", "quadrupole_coupling_size_MHz": 188, "highest_NQR_line_MHz": 56.0}, "Ga": {"Vzz_1e21_V_per_m2": 5.84, "asymmetry": 0.25, "Vzz_axis": "along a (towards a neighbouring Pd)", "isotope": "69Ga", "quadrupole_coupling_size_MHz": 24.1, "highest_NQR_line_MHz": 12.2}}}, "ground_state": {"method": "r²SCAN", "program": "our DFT code", "energy_above_hull_meV_per_atom": 0, "magnetic_order_without_4f_moments": "none"}, "notes_on_the_results": {"notes": ["In 10²¹ V/m², Vzz comes out as +4.34 (asymmetry 0.18) at Sm. That isn't given as a value, since the 4f electrons are frozen as a round shell, which leaves out their own gradient.", "By Löwdin's projections, Ga's p orbital along the axis of Vzz holds 0.74 electrons, and the two across it 0.84 each on average. These counts move charge from anions to cations, so they compare only between sites with like neighbours, and to about 0.03 electron. In our tests an imbalance of under 0.2 electron followed the gradient poorly.", "At Pd, a coarser mesh of k-points may change the gradient by up to a quarter, or by 0.04 × 10²¹ V/m² where it is small.", "The remaining notes are on the crystal's structure and ground state.", "Learned potentials relaxed some other structures of this formula and put them higher, and DFT didn't calculate them, so one may still be lower."]}, "run_times": {"this_property": ["Our DFT code, r²SCAN single point with electric field gradients, 2 runs (12 atoms): 12 s (400 k-points) and 22 s (770 k-points) on 16 vCPUs (AMD EPYC).", "Our DFT code, r²SCAN single point (12 atoms, 400 k-points): 18 s on 16 vCPUs (AMD EPYC).", "Together these used 14 vCPU-minutes."]}}